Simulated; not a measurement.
{"formula": "NiIrCuSn", "space_group": "F-43m", "property": "Mössbauer parameters", "of": {"nucleus": "193Ir"}, "method": {"name": "r²SCAN", "program": "dft", "known_error": "In our tests its isomer shifts missed 7 measured ones by 0.12 mm/s on average, of a range of 2.5, but none was in an alloy."}, "notes": ["The parameters are for atoms at rest. They are calculated with harder PAW data than usual. Velocities are for the γ ray of 73 keV.", "The isomer shift is against Ir metal, from the density at the nucleus by a straight line that is fitted to the measured shifts of 7 sites. So few sites make the known error itself unsure, and five of them are complex ions, which we calculated in salts of our own choice.", "The values leave out spin–orbit coupling."], "values": {"sites": {"Ir": {"isomer_shift_mm_per_s": -0.68, "quadrupole_splitting_mm_per_s": 0}}}, "structure": {"cell": {"a": 6.089}, "sites": [["Ni", "4a", 0, 0, 0], ["Ir", "4b", 0.5, 0.5, 0.5], ["Cu", "4c", 0.25, 0.25, 0.25], ["Sn", "4d", 0.75, 0.75, 0.75]], "relaxed_in": "r²SCAN", "starting_structure": "a calculated one from the Alexandria database"}, "ground_state": {"method": "r²SCAN", "program": "dft", "energy_above_hull_meV_per_atom": 84, "magnetic_order": "none"}, "notes_on_the_results": {"notes": ["By Löwdin's projections, Ir's d orbitals hold 8.35 electrons. These counts move charge from anions to cations, so they compare only between sites with like neighbours, and to about 0.03 electron."]}, "run_times": {"this_property": ["r²SCAN single point with electric field gradients, 2 runs (4 atoms, 800 eV cutoff): 2.7 min (19×19×19 k-mesh) and 6.0 min (26×26×26 k-mesh) on 4 vCPUs (Intel Xeon).", "r²SCAN single point (4 atoms, 16×16×16 k-mesh): 27 s on 4 vCPUs (Intel Xeon).", "Together these used 37 vCPU-minutes."]}}